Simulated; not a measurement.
{"formula": "SmAg(C2O4)(SO4)·2H2O", "space_group": "P2_1/c", "property": "band gap", "method": {"name": "HSE06, without phonons or spin–orbit coupling", "program": "our DFT code", "known_error": "In our tests on crystals other than halides to which it gave 4 to 6 eV, HSE06 missed 14 measured band gaps by 0.4 eV on average, nearly always too narrow, and 28 edges of absorption by as much, either way."}, "notes": ["Real 4f levels can lie within the gap, and absorb light below it.", "Coordinates of k are in the reciprocal axes of the conventional cell.", "The remaining notes are on the crystal's structure and ground state.", "Sm is calculated as trivalent, with its 4f electrons held in the core, so their moment and levels are left out. Its PAW file is pslibrary's, regenerated with an added f projector that was set by agreement with VASP.", "Sm's empty 4f level may really lie below the conduction band, and narrow the gap."], "values": {"band_gap_eV": 4.3, "gap_type": "direct", "valence_top_at": "zone-boundary point k = (0.5, 0, 0)", "conduction_bottom_at": "zone-boundary point k = (0.5, 0, 0)", "least_direct_gap_eV": 4.3}, "structure": {"cell": {"a": 6.584, "b": 13.668, "c": 8.857, "beta": 97.08}, "sites": [["Ag", "4e", 0.2113, 0.2445, 0.2787], ["Sm", "4e", 0.2744, 0.5866, 0.7193], ["H", "4e", 0.0908, 0.0611, 0.4087], ["H", "4e", 0.1747, 0.1023, 0.0436], ["H", "4e", 0.2806, 0.0303, 0.5274], ["H", "4e", 0.4094, 0.1, 0.0939], ["C", "4e", 0.1448, 0.7362, 0.9793], ["C", "4e", 0.3752, 0.7204, 0.0242], ["S", "4e", 0.2292, 0.5336, 0.3078], ["O", "4e", 0.055, 0.703, 0.5534], ["O", "4e", 0.0643, 0.6871, 0.8676], ["O", "4e", 0.0697, 0.0337, 0.8506], ["O", "4e", 0.1371, 0.6106, 0.2075], ["O", "4e", 0.2106, 0.0187, 0.4255], ["O", "4e", 0.2764, 0.0931, 0.1324], ["O", "4e", 0.3408, 0.5759, 0.4493], ["O", "4e", 0.3796, 0.024, 0.7315], ["O", "4e", 0.4562, 0.7311, 0.6379], ["O", "4e", 0.4648, 0.6636, 0.945]], "relaxed_in": "r²SCAN+rVV10", "starting_structure": "a calculated one from the Materials Project"}, "ground_state": {"method": "r²SCAN+rVV10", "program": "our DFT code", "energy_above_hull_meV_per_atom": 39, "band_gap_eV": 2.92, "magnetic_order_without_4f_moments": "none"}, "run_times": {"this_property": ["Our DFT code, HSE06 single point with band energies (76 atoms, 12 k-points, bands at 6 k-points): 9.7 min on 32 vCPUs (AMD EPYC)."]}}